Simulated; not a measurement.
{"formula": "Sc2CoSi2", "space_group": "C2/m", "property": "magnetic moments under pressure", "method": {"name": "r²SCAN, from cells of slightly less and more volume with the shape and atoms relaxed, at 0 K", "program": "dft", "known_error": "In our tests of r²SCAN on three strongly magnetic metals, the net moment's fall with pressure was within 12% of the measured one in two of them, but three times too small in YFe₂, and in 29 crystals whose d ln m/d ln V was 1 or more, another meta-GGA found no magnetic order in half, and typically differed by a factor of two in the rest."}, "notes": ["The remaining notes are on the crystal's structure and ground state.", "r²SCAN puts the magnetic metals Cr, Fe and Co too low in energy beside many of their compounds, so one that has been made can seem unstable, most of all where that element is among its competing phases.", "r²SCAN can give a metal moments that are too large, or that the real one lacks, and can choose the wrong order."], "caution": "The crystal's structure or ground state is in some doubt; see the notes after the results.", "values": {"log_moment_slope_with_log_volume": 2.72, "hydrostatic_bulk_modulus_GPa": 121}, "structure": {"cell": {"a": 9.822, "b": 3.961, "c": 9.418, "beta": 118.83}, "sites": [["Sc", "4i", 0.0009, 0, 0.3284], ["Sc", "4i", 0.1852, 0, 0.103], ["Co", "4i", 0.2728, 0, 0.6256], ["Si", "4i", 0.3543, 0, 0.432], ["Si", "4i", 0.4915, 0, 0.1256]], "relaxed_in": "r²SCAN", "starting_structure": "a calculated one from the Materials Project"}, "ground_state": {"method": "r²SCAN", "program": "dft", "energy_above_hull_meV_per_atom": 2, "magnetic_order": "ferrimagnetic", "kind_of_order_is_decided_in_this_method": false}, "notes_on_the_results": {"notes": ["With 2% less and more volume (steps of 0.02 in ln V), and the shape and atoms relaxed, in the same magnetic order, the pressure changes by +2.53 and −2.33 GPa, which is a bulk modulus of 121 GPa. Each 1% of volume changes a by 0.33%, b by 0.33% and c by 0.35%, and the angles too.", "The integral of the spin density's size, which is 0.28 μB per atom, changes by −5.70% when squeezed and by +5.19% when stretched, so d ln m/d ln V is 2.72. The net moment changes by −0.001 and −0.002 μB per formula unit.", "The remaining notes are on the crystal's structure and ground state.", "The magnetic order is undecided, since the lowest states are too close to rank with confidence.", "In its magnetic order, a distortion shifts atoms by up to 0.01 Å, which is averaged out in the structure that is given."]}, "run_times": {"this_property": ["r²SCAN relaxation in a fixed cell, 7 runs (20 atoms, 300 k-points, spin-polarised): from 82 s (2 steps) to 2.3 min (4 steps) on 16 vCPUs (AMD EPYC), summing to 13 min."]}}